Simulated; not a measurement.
{"series": "On MgF₂(110), one Mg atom takes one I after another", "what_changes": "their number", "about": "These values are gathered from the members' own records, and the series may have further members that aren't given here. A pair of members is compared in the methods that have both. The methods disagree on it if two put it in opposite orders, each by more than any stated margin, and it's otherwise too close to tell if one is within that margin. Signs are counted likewise. A percentage is null where the mean size is within the margin. Agreement between methods doesn't show that they're right.", "quantities": [{"quantity": "the energy to take up the last ligand from its acid, in eV", "methods_and_checks": ["A model of a step in thermal atomic layer etching. Materials and reagents are varied systematically, so this pair needn't be a known or workable etch. Each value is the energy of its equation's right side less the left, so a large positive one is a very unfavourable step. What isn't in square brackets is a gas. Each gas is the one written molecule, though some would condense or form dimers, as those of Al and Ga do strongly. Plane-wave PAW DFT, with no zero-point terms. Learned potentials proposed the structures, r²SCAN+rVV10 converged them, and any other method is a single point on those. RPBE has no dispersion term, so can put a state that dispersion binds, as it does a large adsorbed molecule, far too high. This sort missed our check against the temperatures at which chlorosilanes and TiCl₄ begin to etch fluoride powders, which tests only an order. Over 17 cases, the energy of an atom's whole removal from one flat face in r²SCAN+rVV10 put 28 of 38 like pairs (74%) in the measured order, where the mark was 75% and chance gives 50%. Those cases rest on seven slabs, and no other ligand or sort of surface was tested. With two or more ligands on the atom, one search alone can miss a far lower form. "], "members": [{"member": "1", "note": "[surface] + HI → [Mg with 1 I] + HF.", "r²SCAN+rVV10": 0.55, "HSE06-D3(BJ)": 0.31, "rev-vdW-DF2": 0.64, "RPBE": 0.83, "ωB97M-V": 0.48}, {"member": "2", "note": "[Mg with 1 I] + HI → [Mg with 2 I] + HF. With 2 I, a ligand is mainly bonded to a neighbouring Mg atom. By a learned potential, the surface with 2 I on its Mg atom and 2 F fewer is metastable by about 0.8 eV.", "r²SCAN+rVV10": 1.27, "HSE06-D3(BJ)": 0.94, "rev-vdW-DF2": 1.37, "RPBE": 1.66, "ωB97M-V": 1.19}], "agreement": {"margin": 0.03, "all methods but RPBE": {"on_each_member's_sign": {"agree": 2, "disagree": 0}, "on_each_pair's_order": {"agree": 1, "disagree": 0}}, "all methods": {"on_each_member's_sign": {"agree": 2, "disagree": 0}, "on_each_pair's_order": {"agree": 1, "disagree": 0}}, "HSE06-D3(BJ) against r²SCAN+rVV10": {"on_each_member's_sign": {"agree": 2, "disagree": 0}, "on_each_pair's_order": {"agree": 1, "disagree": 0}, "mean_difference": -0.285, "mean_absolute_difference_as_percent_of_the_mean_size": 31.3, "mean_absolute_difference_in_changes_between_members_as_percent_of_their_mean_size": 12.5}, "rev-vdW-DF2 against r²SCAN+rVV10": {"on_each_member's_sign": {"agree": 2, "disagree": 0}, "on_each_pair's_order": {"agree": 1, "disagree": 0}, "mean_difference": 0.095, "mean_absolute_difference_as_percent_of_the_mean_size": 10.4, "mean_absolute_difference_in_changes_between_members_as_percent_of_their_mean_size": 1.4}, "ωB97M-V against r²SCAN+rVV10": {"on_each_member's_sign": {"agree": 2, "disagree": 0}, "on_each_pair's_order": {"agree": 1, "disagree": 0}, "mean_difference": -0.075, "mean_absolute_difference_as_percent_of_the_mean_size": 8.2, "mean_absolute_difference_in_changes_between_members_as_percent_of_their_mean_size": 1.4}, "RPBE against r²SCAN+rVV10": {"on_each_member's_sign": {"agree": 2, "disagree": 0}, "on_each_pair's_order": {"agree": 1, "disagree": 0}, "mean_difference": 0.335, "mean_absolute_difference_as_percent_of_the_mean_size": 36.8, "mean_absolute_difference_in_changes_between_members_as_percent_of_their_mean_size": 15.3}}}, {"quantity": "the energy for the atom to leave with its ligands, in eV", "methods_and_checks": ["A model of a step in thermal atomic layer etching. Materials and reagents are varied systematically, so this pair needn't be a known or workable etch. Each value is the energy of its equation's right side less the left, so a large positive one is a very unfavourable step. What isn't in square brackets is a gas. Each gas is the one written molecule, though some would condense or form dimers, as those of Al and Ga do strongly. Plane-wave PAW DFT, with no zero-point terms. Learned potentials proposed the structures, r²SCAN+rVV10 converged them, and any other method is a single point on those. RPBE has no dispersion term, so can put a state that dispersion binds, as it does a large adsorbed molecule, far too high. This sort missed our check against the temperatures at which chlorosilanes and TiCl₄ begin to etch fluoride powders, which tests only an order. Over 17 cases, the energy of an atom's whole removal from one flat face in r²SCAN+rVV10 put 28 of 38 like pairs (74%) in the measured order, where the mark was 75% and chance gives 50%. Those cases rest on seven slabs, and no other ligand or sort of surface was tested. With two or more ligands on the atom, one search alone can miss a far lower form. "], "members": [{"member": "1", "note": "[Mg with 1 I] → [vacancy] + MgFI. In r²SCAN+rVV10 the vacancy can heal by 1.0 eV.", "r²SCAN+rVV10": 5.37, "HSE06-D3(BJ)": 5.26, "rev-vdW-DF2": 4.59, "RPBE": 3.29, "ωB97M-V": 5.18}, {"member": "2", "note": "[Mg with 2 I] → [vacancy] + MgI₂. With 2 I, a ligand is mainly bonded to a neighbouring Mg atom. By a learned potential, the surface with 2 I on its Mg atom and 2 F fewer is metastable by about 0.8 eV. In r²SCAN+rVV10 the vacancy can heal by 1.0 eV.", "r²SCAN+rVV10": 3.83, "HSE06-D3(BJ)": 3.94, "rev-vdW-DF2": 3.05, "RPBE": 1.39, "ωB97M-V": 3.73}], "agreement": {"margin": 0.03, "all methods but RPBE": {"on_each_member's_sign": {"agree": 2, "disagree": 0}, "on_each_pair's_order": {"agree": 1, "disagree": 0}}, "all methods": {"on_each_member's_sign": {"agree": 2, "disagree": 0}, "on_each_pair's_order": {"agree": 1, "disagree": 0}}, "HSE06-D3(BJ) against r²SCAN+rVV10": {"on_each_member's_sign": {"agree": 2, "disagree": 0}, "on_each_pair's_order": {"agree": 1, "disagree": 0}, "mean_difference": 0.0, "mean_absolute_difference_as_percent_of_the_mean_size": 2.4, "mean_absolute_difference_in_changes_between_members_as_percent_of_their_mean_size": 14.3}, "rev-vdW-DF2 against r²SCAN+rVV10": {"on_each_member's_sign": {"agree": 2, "disagree": 0}, "on_each_pair's_order": {"agree": 1, "disagree": 0}, "mean_difference": -0.78, "mean_absolute_difference_as_percent_of_the_mean_size": 17.0, "mean_absolute_difference_in_changes_between_members_as_percent_of_their_mean_size": 0.0}, "ωB97M-V against r²SCAN+rVV10": {"on_each_member's_sign": {"agree": 2, "disagree": 0}, "on_each_pair's_order": {"agree": 1, "disagree": 0}, "mean_difference": -0.145, "mean_absolute_difference_as_percent_of_the_mean_size": 3.2, "mean_absolute_difference_in_changes_between_members_as_percent_of_their_mean_size": 5.8}, "RPBE against r²SCAN+rVV10": {"on_each_member's_sign": {"agree": 2, "disagree": 0}, "on_each_pair's_order": {"agree": 1, "disagree": 0}, "mean_difference": -2.26, "mean_absolute_difference_as_percent_of_the_mean_size": 49.1, "mean_absolute_difference_in_changes_between_members_as_percent_of_their_mean_size": 23.4}}}, {"quantity": "the energy of the whole removal from this site, in eV", "methods_and_checks": ["A model of a step in thermal atomic layer etching. Materials and reagents are varied systematically, so this pair needn't be a known or workable etch. Each value is the energy of its equation's right side less the left, so a large positive one is a very unfavourable step. What isn't in square brackets is a gas. Each gas is the one written molecule, though some would condense or form dimers, as those of Al and Ga do strongly. Plane-wave PAW DFT, with no zero-point terms. Learned potentials proposed the structures, r²SCAN+rVV10 converged them, and any other method is a single point on those. RPBE has no dispersion term, so can put a state that dispersion binds, as it does a large adsorbed molecule, far too high. This sort missed our check against the temperatures at which chlorosilanes and TiCl₄ begin to etch fluoride powders, which tests only an order. Over 17 cases, the energy of an atom's whole removal from one flat face in r²SCAN+rVV10 put 28 of 38 like pairs (74%) in the measured order, where the mark was 75% and chance gives 50%. Those cases rest on seven slabs, and no other ligand or sort of surface was tested. With two or more ligands on the atom, one search alone can miss a far lower form. "], "members": [{"member": "1", "note": "[surface] + HI → [vacancy] + MgFI + HF. In r²SCAN+rVV10 the vacancy can heal by 1.0 eV.", "r²SCAN+rVV10": 5.92, "HSE06-D3(BJ)": 5.57, "rev-vdW-DF2": 5.24, "RPBE": 4.12, "ωB97M-V": 5.67}, {"member": "2", "note": "[surface] + 2 HI → [vacancy] + MgI₂ + 2 HF. In r²SCAN+rVV10 the vacancy can heal by 1.0 eV.", "r²SCAN+rVV10": 5.65, "HSE06-D3(BJ)": 5.19, "rev-vdW-DF2": 5.06, "RPBE": 3.89, "ωB97M-V": 5.4}], "agreement": {"margin": 0.03, "all methods but RPBE": {"on_each_member's_sign": {"agree": 2, "disagree": 0}, "on_each_pair's_order": {"agree": 1, "disagree": 0}}, "all methods": {"on_each_member's_sign": {"agree": 2, "disagree": 0}, "on_each_pair's_order": {"agree": 1, "disagree": 0}}, "HSE06-D3(BJ) against r²SCAN+rVV10": {"on_each_member's_sign": {"agree": 2, "disagree": 0}, "on_each_pair's_order": {"agree": 1, "disagree": 0}, "mean_difference": -0.405, "mean_absolute_difference_as_percent_of_the_mean_size": 7.0, "mean_absolute_difference_in_changes_between_members_as_percent_of_their_mean_size": 40.7}, "rev-vdW-DF2 against r²SCAN+rVV10": {"on_each_member's_sign": {"agree": 2, "disagree": 0}, "on_each_pair's_order": {"agree": 1, "disagree": 0}, "mean_difference": -0.635, "mean_absolute_difference_as_percent_of_the_mean_size": 11.0, "mean_absolute_difference_in_changes_between_members_as_percent_of_their_mean_size": 33.3}, "ωB97M-V against r²SCAN+rVV10": {"on_each_member's_sign": {"agree": 2, "disagree": 0}, "on_each_pair's_order": {"agree": 1, "disagree": 0}, "mean_difference": -0.25, "mean_absolute_difference_as_percent_of_the_mean_size": 4.3, "mean_absolute_difference_in_changes_between_members_as_percent_of_their_mean_size": 0.0}, "RPBE against r²SCAN+rVV10": {"on_each_member's_sign": {"agree": 2, "disagree": 0}, "on_each_pair's_order": {"agree": 1, "disagree": 0}, "mean_difference": -1.78, "mean_absolute_difference_as_percent_of_the_mean_size": 30.8, "mean_absolute_difference_in_changes_between_members_as_percent_of_their_mean_size": 14.8}}}, {"quantity": "the energy of the whole removal from the bulk crystal, in eV", "methods_and_checks": ["A model of a step in thermal atomic layer etching. Materials and reagents are varied systematically, so this pair needn't be a known or workable etch. Each value is the energy of its equation's right side less the left, so a large positive one is a very unfavourable step. What isn't in square brackets is a gas. Each gas is the one written molecule, though some would condense or form dimers, as those of Al and Ga do strongly. Plane-wave PAW DFT, with no zero-point terms. Learned potentials proposed the structures, r²SCAN+rVV10 converged them, and any other method is a single point on those. RPBE has no dispersion term, so can put a state that dispersion binds, as it does a large adsorbed molecule, far too high. This sort missed our check against the temperatures at which chlorosilanes and TiCl₄ begin to etch fluoride powders, which tests only an order. Over 17 cases, the energy of an atom's whole removal from one flat face in r²SCAN+rVV10 put 28 of 38 like pairs (74%) in the measured order, where the mark was 75% and chance gives 50%. Those cases rest on seven slabs, and no other ligand or sort of surface was tested. With two or more ligands on the atom, one search alone can miss a far lower form. "], "members": [{"member": "1", "note": "[Mg's share of the crystal] + HI → MgFI + HF.", "r²SCAN+rVV10": 4.08, "HSE06-D3(BJ)": 3.85, "rev-vdW-DF2": 3.63, "RPBE": 2.79, "ωB97M-V": 3.89}, {"member": "2", "note": "[Mg's share of the crystal] + 2 HI → MgI₂ + 2 HF.", "r²SCAN+rVV10": 3.81, "HSE06-D3(BJ)": 3.47, "rev-vdW-DF2": 3.46, "RPBE": 2.56, "ωB97M-V": 3.63}], "agreement": {"margin": 0.03, "all methods but RPBE": {"on_each_member's_sign": {"agree": 2, "disagree": 0}, "on_each_pair's_order": {"agree": 1, "disagree": 0}}, "all methods": {"on_each_member's_sign": {"agree": 2, "disagree": 0}, "on_each_pair's_order": {"agree": 1, "disagree": 0}}, "HSE06-D3(BJ) against r²SCAN+rVV10": {"on_each_member's_sign": {"agree": 2, "disagree": 0}, "on_each_pair's_order": {"agree": 1, "disagree": 0}, "mean_difference": -0.285, "mean_absolute_difference_as_percent_of_the_mean_size": 7.2, "mean_absolute_difference_in_changes_between_members_as_percent_of_their_mean_size": 40.7}, "rev-vdW-DF2 against r²SCAN+rVV10": {"on_each_member's_sign": {"agree": 2, "disagree": 0}, "on_each_pair's_order": {"agree": 1, "disagree": 0}, "mean_difference": -0.4, "mean_absolute_difference_as_percent_of_the_mean_size": 10.1, "mean_absolute_difference_in_changes_between_members_as_percent_of_their_mean_size": 37.0}, "ωB97M-V against r²SCAN+rVV10": {"on_each_member's_sign": {"agree": 2, "disagree": 0}, "on_each_pair's_order": {"agree": 1, "disagree": 0}, "mean_difference": -0.185, "mean_absolute_difference_as_percent_of_the_mean_size": 4.7, "mean_absolute_difference_in_changes_between_members_as_percent_of_their_mean_size": 3.7}, "RPBE against r²SCAN+rVV10": {"on_each_member's_sign": {"agree": 2, "disagree": 0}, "on_each_pair's_order": {"agree": 1, "disagree": 0}, "mean_difference": -1.27, "mean_absolute_difference_as_percent_of_the_mean_size": 32.2, "mean_absolute_difference_in_changes_between_members_as_percent_of_their_mean_size": 14.8}}}, {"quantity": "the energy to take up the last ligand from another reagent, in eV", "methods_and_checks": ["A model of a step in thermal atomic layer etching. Materials and reagents are varied systematically, so this pair needn't be a known or workable etch. Each value is the energy of its equation's right side less the left, so a large positive one is a very unfavourable step. What isn't in square brackets is a gas. Each gas is the one written molecule, though some would condense or form dimers, as those of Al and Ga do strongly. Plane-wave PAW DFT, with no zero-point terms. Learned potentials proposed the structures, r²SCAN+rVV10 converged them, and any other method is a single point on those. RPBE has no dispersion term, so can put a state that dispersion binds, as it does a large adsorbed molecule, far too high. This sort missed our check against the temperatures at which chlorosilanes and TiCl₄ begin to etch fluoride powders, which tests only an order. Over 17 cases, the energy of an atom's whole removal from one flat face in r²SCAN+rVV10 put 28 of 38 like pairs (74%) in the measured order, where the mark was 75% and chance gives 50%. Those cases rest on seven slabs, and no other ligand or sort of surface was tested. With two or more ligands on the atom, one search alone can miss a far lower form. "], "members": [{"member": "1", "note": "[surface] + SiI₄ → [Mg with 1 I] + SiFI₃.", "r²SCAN+rVV10": -0.02, "HSE06-D3(BJ)": -0.07, "rev-vdW-DF2": 0.14, "RPBE": 0.35, "ωB97M-V": -0.09}, {"member": "2", "note": "[Mg with 1 I] + SiI₄ → [Mg with 2 I] + SiFI₃. With 2 I, a ligand is mainly bonded to a neighbouring Mg atom. By a learned potential, the surface with 2 I on its Mg atom and 2 F fewer is metastable by about 0.8 eV.", "r²SCAN+rVV10": 0.69, "HSE06-D3(BJ)": 0.57, "rev-vdW-DF2": 0.87, "RPBE": 1.18, "ωB97M-V": 0.61}], "agreement": {"margin": 0.03, "all methods but RPBE": {"on_each_member's_sign": {"agree": 1, "disagree": 1}, "on_each_pair's_order": {"agree": 1, "disagree": 0}}, "all methods": {"on_each_member's_sign": {"agree": 1, "disagree": 1}, "on_each_pair's_order": {"agree": 1, "disagree": 0}}, "HSE06-D3(BJ) against r²SCAN+rVV10": {"on_each_member's_sign": {"agree": 1, "disagree": 0, "too_close_to_tell": 1}, "on_each_pair's_order": {"agree": 1, "disagree": 0}, "mean_difference": -0.085, "mean_absolute_difference_as_percent_of_the_mean_size": 23.9, "mean_absolute_difference_in_changes_between_members_as_percent_of_their_mean_size": 9.9}, "rev-vdW-DF2 against r²SCAN+rVV10": {"on_each_member's_sign": {"agree": 1, "disagree": 0, "too_close_to_tell": 1}, "on_each_pair's_order": {"agree": 1, "disagree": 0}, "mean_difference": 0.17, "mean_absolute_difference_as_percent_of_the_mean_size": 47.9, "mean_absolute_difference_in_changes_between_members_as_percent_of_their_mean_size": 2.8}, "ωB97M-V against r²SCAN+rVV10": {"on_each_member's_sign": {"agree": 1, "disagree": 0, "too_close_to_tell": 1}, "on_each_pair's_order": {"agree": 1, "disagree": 0}, "mean_difference": -0.075, "mean_absolute_difference_as_percent_of_the_mean_size": 21.1, "mean_absolute_difference_in_changes_between_members_as_percent_of_their_mean_size": 1.4}, "RPBE against r²SCAN+rVV10": {"on_each_member's_sign": {"agree": 1, "disagree": 0, "too_close_to_tell": 1}, "on_each_pair's_order": {"agree": 1, "disagree": 0}, "mean_difference": 0.43, "mean_absolute_difference_as_percent_of_the_mean_size": 121.1, "mean_absolute_difference_in_changes_between_members_as_percent_of_their_mean_size": 16.9}}}, {"quantity": "the energy of the whole removal from this site by that reagent, in eV", "methods_and_checks": ["A model of a step in thermal atomic layer etching. Materials and reagents are varied systematically, so this pair needn't be a known or workable etch. Each value is the energy of its equation's right side less the left, so a large positive one is a very unfavourable step. What isn't in square brackets is a gas. Each gas is the one written molecule, though some would condense or form dimers, as those of Al and Ga do strongly. Plane-wave PAW DFT, with no zero-point terms. Learned potentials proposed the structures, r²SCAN+rVV10 converged them, and any other method is a single point on those. RPBE has no dispersion term, so can put a state that dispersion binds, as it does a large adsorbed molecule, far too high. This sort missed our check against the temperatures at which chlorosilanes and TiCl₄ begin to etch fluoride powders, which tests only an order. Over 17 cases, the energy of an atom's whole removal from one flat face in r²SCAN+rVV10 put 28 of 38 like pairs (74%) in the measured order, where the mark was 75% and chance gives 50%. Those cases rest on seven slabs, and no other ligand or sort of surface was tested. With two or more ligands on the atom, one search alone can miss a far lower form. "], "members": [{"member": "1", "note": "[surface] + SiI₄ → [vacancy] + MgFI + SiFI₃. In r²SCAN+rVV10 the vacancy can heal by 1.0 eV.", "r²SCAN+rVV10": 5.35, "HSE06-D3(BJ)": 5.19, "rev-vdW-DF2": 4.74, "RPBE": 3.64, "ωB97M-V": 5.09}, {"member": "2", "note": "[surface] + 2 SiI₄ → [vacancy] + MgI₂ + 2 SiFI₃. In r²SCAN+rVV10 the vacancy can heal by 1.0 eV.", "r²SCAN+rVV10": 4.5, "HSE06-D3(BJ)": 4.44, "rev-vdW-DF2": 4.06, "RPBE": 2.93, "ωB97M-V": 4.25}], "agreement": {"margin": 0.03, "all methods but RPBE": {"on_each_member's_sign": {"agree": 2, "disagree": 0}, "on_each_pair's_order": {"agree": 1, "disagree": 0}}, "all methods": {"on_each_member's_sign": {"agree": 2, "disagree": 0}, "on_each_pair's_order": {"agree": 1, "disagree": 0}}, "HSE06-D3(BJ) against r²SCAN+rVV10": {"on_each_member's_sign": {"agree": 2, "disagree": 0}, "on_each_pair's_order": {"agree": 1, "disagree": 0}, "mean_difference": -0.11, "mean_absolute_difference_as_percent_of_the_mean_size": 2.2, "mean_absolute_difference_in_changes_between_members_as_percent_of_their_mean_size": 11.8}, "rev-vdW-DF2 against r²SCAN+rVV10": {"on_each_member's_sign": {"agree": 2, "disagree": 0}, "on_each_pair's_order": {"agree": 1, "disagree": 0}, "mean_difference": -0.525, "mean_absolute_difference_as_percent_of_the_mean_size": 10.7, "mean_absolute_difference_in_changes_between_members_as_percent_of_their_mean_size": 20.0}, "ωB97M-V against r²SCAN+rVV10": {"on_each_member's_sign": {"agree": 2, "disagree": 0}, "on_each_pair's_order": {"agree": 1, "disagree": 0}, "mean_difference": -0.255, "mean_absolute_difference_as_percent_of_the_mean_size": 5.2, "mean_absolute_difference_in_changes_between_members_as_percent_of_their_mean_size": 1.2}, "RPBE against r²SCAN+rVV10": {"on_each_member's_sign": {"agree": 2, "disagree": 0}, "on_each_pair's_order": {"agree": 1, "disagree": 0}, "mean_difference": -1.64, "mean_absolute_difference_as_percent_of_the_mean_size": 33.3, "mean_absolute_difference_in_changes_between_members_as_percent_of_their_mean_size": 16.5}}}]}